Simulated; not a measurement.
{"material": "amorphous SiO₂/largely crystalline HfO₂ with an oxide layer of 75% Ba and 25% Sc", "family": "dipole layers between amorphous silica and largely crystalline hafnia", "design": {"dopant": "Ba", "codopant": "Sc", "share": 25}, "added_cations_1e14_per_cm2": {"Ba": 5.44, "Sc": 1.81}, "method": "Learned potentials made this structure. NEP89 quenched the two films, and PET-MAD relaxed them, and then, with every mass set to 25 u, melted the middle of the stack at 5000 K, held it at 3200 K for 4.5 ps, cooled it to 1400 K in 9 ps and then to 100 K, and relaxed it. r²SCAN at 500 eV (PAW, Γ point, dipole correction) then relaxed it for up to 12 steps, towards 0.12 eV/Å. Atoms tagged 0 stayed where the potentials put them, and those tagged 2 moved as one body. The undoped stacks' and crystalline oxides' values were calculated beforehand in the DFT code, with the same PAW files. A threshold shift is the vacuum step of a blank, which is the same stack with a layer of HfO₂, less this stack's.", "check_against_measurements": "This method missed its check: for six elements, differences between mean shifts were 0.32 V off, where 0.25 was allowed and predicting no change gives 0.44. That supports a large change's direction, and not its size. The other quantities are unchecked. No measured shift was compared for Ba. Measured with Sc alone, in other stacks: −0.05 V for a whole film of its oxide, with fixed charge taken out (Adachi et al., ECS Transactions 11(4), 157, 2007).", "limits": "There is no silicon channel, gate metal or fixed charge, and the layer was put at the interface by hand. The potentials have no explicit long-range electrostatics. PET-MAD's energies favour large dipoles more than r²SCAN's do, so it probably exaggerates differences between layers. The slab's free faces can set its gap. The melt's height is fixed by an assumed volume for each oxide, which the added thickness mostly repeats.", "note": "This is one small glass. Its step scatters from glass to glass by 0.6 to 1.2 V, depending on the layer, so only the mean of many is a prediction. A state's shares are as the DFT code divides it among the atoms, and another division would give other shares.", "zero_of_the_shifts": "The blank only adds HfO₂ to HfO₂, which should shift nothing, yet its vacuum step lies 0.26 ± 0.05 V from that of the stack with no layer, for an unknown cause. So the zero of these shifts is unsure by about that much, and those from the blank were mostly more negative than the measured ones.", "threshold_shift_of_all_cells_V": {"mean": -1.13, "standard_error": 0.088, "cells": 126, "mean_from_the_stack_with_no_layer": -0.873}, "r2SCAN": {"vacuum_step_hafnia_less_silica_eV": -0.674, "slab_gap_eV": 3.354, "highest_filled_state_shares": {"O": 0.93, "Si": 0.04, "Hf": 0.0, "Ba": 0.03, "Sc": 0.0}, "lowest_empty_state_shares": {"O": 0.5, "Si": 0.03, "Hf": 0.04, "Ba": 0.39, "Sc": 0.04}, "threshold_shift_V": -0.741, "largest_force_left_eV_per_angstrom": 0.087, "dopants": {"Ba": {"effective_coordination_number": 4.79, "oxygen_bond_angstrom": 2.667, "share_of_its_oxygens_on_Si": 0.59, "share_of_its_oxygens_on_Hf": 0.45}, "Sc": {"effective_coordination_number": 5.17, "oxygen_bond_angstrom": 2.077, "share_of_its_oxygens_on_Si": 0.09, "share_of_its_oxygens_on_Hf": 0.91}}, "Si_O_Si_bridges": 44, "oxygens_on_one_Si": 8, "O_O_bonds": 0}, "structure_from_the_learned_potentials": {"cell_angstrom": [10.5, 10.5, 29.0], "elements": "O O O O O Si Si O Si Si Si O Si Si O O O Si O Si Si O O Si Si Si O O O O O Si O O O O O O O O Si O O O Si O O O O O O O O Si O O O Si Si O Si Si Si O Si O Si O O O O O Hf O O O Hf O Hf O O O O O O O Hf O O O Hf Hf O O O O Hf O O O O O O Hf Hf O Hf O Hf O O Hf O O Hf Hf O O Hf O Hf O Hf O Hf O Hf O O Hf O Hf O O Hf O O O O O O O Hf Hf O O Ba Ba O Ba Ba Sc O Ba O Sc O O O O Ba", "tags": "10101100000011110010110100110001001100111010000101011100101101001011011021122222121211221221222121211111111222211122211221121112221212122121121111111111111111111", "positions_angstrom": [[9.67, 7.774, 10.486], [6.463, 9.793, 5.087], [7.333, 3.853, 11.751], [7.145, 3.904, 5.468], [3.398, 7.13, 11.614], [9.262, 0.885, 8.778], [5.062, 9.721, 5.925], [4.737, 3.018, 6.011], [2.286, 0.317, 6.005], [1.471, 7.931, 7.274], [6.609, 5.971, 8.36], [3.157, 4.156, 7.741], [9.043, 7.696, 11.984], [7.937, 5.127, 11.027], [1.183, 8.218, 8.845], [1.326, 5.667, 12.534], [5.326, 6.929, 7.986], [5.747, 4.28, 6.203], [10.246, 8.142, 13.006], [3.699, 2.698, 7.201], [0.256, 8.859, 9.973], [2.231, 5.579, 9.916], [3.79, 0.089, 5.369], [2.577, 5.769, 11.487], [8.681, 3.822, 6.036], [6.807, 9.943, 8.355], [9.846, 10.16, 9.624], [2.531, 8.946, 13.325], [4.597, 8.189, 5.816], [6.177, 4.528, 7.754], [0.676, 4.201, 8.38], [2.669, 2.954, 11.659], [8.748, 3.639, 7.656], [8.982, 10.395, 5.148], [7.728, 8.637, 12.152], [6.872, 5.824, 9.957], [1.889, 9.407, 6.717], [8.011, 6.479, 7.64], [9.684, 2.24, 9.595], [7.632, 0.843, 8.72], [2.163, 4.228, 9.012], [4.516, 2.015, 8.42], [3.477, 4.434, 11.877], [9.978, 0.842, 7.364], [9.97, 1.032, 5.748], [5.452, 10.163, 7.464], [8.366, 7.775, 5.325], [2.413, 2.97, 10.043], [2.732, 6.909, 7.022], [1.194, 9.343, 11.189], [0.962, 0.732, 5.141], [9.917, 4.165, 13.903], [6.907, 0.558, 11.945], [0.967, 9.278, 12.806], [9.45, 2.54, 5.389], [2.49, 1.681, 6.878], [5.047, 9.154, 12.068], [7.912, 9.303, 5.666], [6.542, 9.567, 11.492], [6.517, 9.329, 9.835], [9.066, 6.73, 6.38], [3.915, 8.178, 12.752], [4.341, 6.862, 6.676], [4.889, 5.607, 5.771], [0.918, 4.313, 13.424], [9.337, 5.275, 5.698], [9.728, 3.755, 8.924], [3.573, 1.88, 12.364], [0.046, 7.358, 6.71], [8.472, 6.192, 12.153], [9.243, 4.719, 10.109], [7.828, 9.237, 7.3], [9.586, 9.44, 22.373], [4.16, 5.911, 20.146], [4.038, 7.624, 18.129], [0.199, 0.69, 22.093], [6.918, 7.689, 23.464], [5.766, 2.44, 23.903], [4.327, 2.438, 22.383], [2.958, 9.431, 23.845], [9.35, 9.458, 20.278], [0.514, 5.94, 23.909], [0.39, 5.647, 16.666], [5.767, 5.943, 23.903], [2.087, 3.959, 14.506], [1.246, 0.851, 18.689], [6.918, 4.19, 23.469], [2.957, 5.934, 23.857], [6.848, 9.526, 19.891], [0.2, 4.188, 22.096], [9.583, 2.44, 22.376], [2.738, 7.711, 19.722], [2.921, 0.688, 21.898], [5.446, 4.188, 22.087], [2.958, 2.43, 23.862], [6.586, 0.662, 17.881], [9.585, 5.94, 22.372], [3.734, 2.469, 20.183], [0.514, 2.437, 23.913], [1.16, 3.086, 12.294], [6.71, 2.37, 19.773], [0.962, 2.593, 16.479], [9.199, 4.267, 18.174], [7.91, 4.092, 19.705], [0.097, 6.054, 18.659], [9.296, 0.54, 18.112], [0.131, 9.5, 18.778], [5.448, 7.686, 22.078], [4.329, 5.936, 22.382], [2.924, 7.676, 21.897], [8.205, 2.443, 23.841], [7.899, 7.695, 19.757], [6.855, 5.882, 19.88], [3.843, 4.183, 18.01], [1.666, 7.685, 23.482], [1.665, 4.185, 23.489], [8.174, 4.19, 21.884], [4.139, 9.397, 20.146], [5.378, 9.447, 18.363], [8.174, 0.694, 21.884], [6.915, 0.69, 23.466], [9.315, 7.719, 18.318], [2.854, 0.575, 19.809], [8.205, 9.44, 23.834], [2.864, 4.332, 19.81], [1.618, 9.4, 20.177], [7.932, 0.74, 19.645], [2.922, 4.177, 21.905], [0.515, 9.437, 23.91], [4.331, 9.436, 22.375], [9.315, 2.418, 20.164], [1.667, 0.686, 23.484], [0.477, 0.134, 13.481], [0.202, 7.69, 22.088], [1.919, 4.443, 16.584], [5.766, 9.44, 23.896], [8.206, 5.944, 23.836], [4.053, 0.682, 18.228], [8.176, 7.688, 21.881], [9.33, 5.929, 20.262], [6.545, 7.715, 18.231], [5.444, 0.69, 22.081], [5.485, 5.915, 18.338], [5.319, 2.396, 18.019], [1.265, 4.02, 18.644], [5.066, 9.348, 16.306], [2.405, 1.189, 14.862], [6.594, 0.349, 15.296], [6.506, 4.137, 18.052], [9.236, 1.967, 12.331], [5.593, 2.344, 10.435], [4.349, 7.435, 15.97], [1.62, 6.032, 20.034], [4.753, 4.561, 14.383], [3.124, 5.878, 15.929], [10.473, 2.381, 18.202], [1.282, 7.84, 18.264], [4.592, 7.383, 13.95], [5.796, 6.098, 16.294], [5.205, 2.362, 16.031], [8.501, 5.221, 15.876]]}, "structure_after_r2SCAN": {"cell_angstrom": [10.5, 10.5, 29.0], "elements": "O O O O O Si Si O Si Si Si O Si Si O O O Si O Si Si O O Si Si Si O O O O O Si O O O O O O O O Si O O O Si O O O O O O O O Si O O O Si Si O Si Si Si O Si O Si O O O O O Hf O O O Hf O Hf O O O O O O O Hf O O O Hf Hf O O O O Hf O O O O O O Hf Hf O Hf O Hf O O Hf O O Hf Hf O O Hf O Hf O Hf O Hf O Hf O O Hf O Hf O O Hf O O O O O O O Hf Hf O O Ba Ba O Ba Ba Sc O Ba O Sc O O O O Ba", "tags": "10101100000011110010110100110001001100111010000101011100101101001011011021122222121211221221222121211111111222211122211221121112221212122121121111111111111111111", "positions_angstrom": [[9.681, 7.791, 10.481], [6.463, 9.793, 5.087], [7.319, 3.909, 11.809], [7.145, 3.904, 5.468], [3.357, 7.275, 11.418], [9.251, 0.892, 8.774], [5.062, 9.721, 5.925], [4.737, 3.018, 6.011], [2.286, 0.317, 6.005], [1.471, 7.931, 7.274], [6.609, 5.971, 8.36], [3.157, 4.156, 7.741], [9.044, 7.745, 11.969], [7.939, 5.153, 11.044], [1.18, 8.244, 8.838], [1.32, 5.781, 12.403], [5.326, 6.929, 7.986], [5.747, 4.28, 6.203], [10.224, 8.235, 13.004], [3.699, 2.698, 7.201], [0.255, 8.886, 9.965], [2.224, 5.642, 9.81], [3.79, 0.089, 5.369], [2.579, 5.882, 11.369], [8.681, 3.822, 6.036], [6.807, 9.943, 8.355], [9.811, 10.159, 9.614], [2.56, 8.957, 13.276], [4.597, 8.189, 5.816], [6.177, 4.528, 7.754], [0.676, 4.201, 8.38], [2.721, 3.056, 11.609], [8.748, 3.639, 7.656], [8.982, 10.395, 5.148], [7.702, 8.649, 12.135], [6.877, 5.834, 9.958], [1.889, 9.407, 6.717], [8.011, 6.479, 7.64], [9.68, 2.244, 9.591], [7.621, 0.857, 8.695], [2.164, 4.252, 8.99], [4.516, 2.015, 8.42], [3.493, 4.56, 11.769], [9.978, 0.842, 7.364], [9.97, 1.032, 5.748], [5.452, 10.163, 7.464], [8.366, 7.775, 5.325], [2.467, 3.007, 9.998], [2.732, 6.909, 7.022], [1.176, 9.4, 11.177], [0.962, 0.732, 5.141], [9.959, 4.244, 13.768], [6.973, 0.597, 11.883], [0.995, 9.335, 12.798], [9.45, 2.54, 5.389], [2.49, 1.681, 6.878], [5.025, 9.291, 11.968], [7.912, 9.303, 5.666], [6.558, 9.611, 11.456], [6.546, 9.315, 9.817], [9.066, 6.73, 6.38], [3.925, 8.247, 12.598], [4.341, 6.862, 6.676], [4.889, 5.607, 5.771], [0.956, 4.408, 13.286], [9.337, 5.275, 5.698], [9.728, 3.758, 8.926], [3.648, 2.014, 12.328], [0.046, 7.358, 6.71], [8.483, 6.236, 12.152], [9.226, 4.711, 10.113], [7.828, 9.237, 7.3], [9.65, 9.58, 22.048], [4.229, 6.05, 19.822], [4.119, 7.776, 17.816], [0.263, 0.83, 21.768], [6.981, 7.829, 23.139], [5.83, 2.579, 23.578], [4.39, 2.578, 22.058], [3.022, 9.571, 23.52], [9.41, 9.596, 19.944], [0.578, 6.08, 23.584], [0.497, 5.783, 16.366], [5.83, 6.083, 23.578], [2.18, 4.069, 14.296], [1.306, 0.993, 18.379], [6.982, 4.33, 23.144], [3.021, 6.074, 23.532], [6.905, 9.659, 19.589], [0.263, 4.328, 21.771], [9.647, 2.58, 22.05], [2.802, 7.864, 19.396], [2.985, 0.828, 21.573], [5.51, 4.328, 21.762], [3.022, 2.57, 23.537], [6.649, 0.794, 17.614], [9.649, 6.08, 22.047], [3.832, 2.598, 19.854], [0.578, 2.577, 23.588], [1.184, 3.186, 12.158], [6.781, 2.513, 19.475], [1.052, 2.705, 16.198], [9.276, 4.428, 17.853], [7.99, 4.237, 19.388], [0.169, 6.196, 18.344], [9.355, 0.679, 17.784], [0.207, 9.652, 18.461], [5.512, 7.826, 21.752], [4.393, 6.076, 22.057], [2.988, 7.816, 21.572], [8.269, 2.583, 23.516], [7.974, 7.839, 19.437], [6.928, 6.026, 19.572], [3.926, 4.29, 17.713], [1.73, 7.825, 23.157], [1.728, 4.325, 23.164], [8.238, 4.33, 21.559], [4.198, 9.552, 19.816], [5.447, 9.58, 18.061], [8.238, 0.834, 21.559], [6.979, 0.83, 23.141], [9.376, 7.837, 17.978], [2.917, 0.718, 19.485], [8.269, 9.58, 23.508], [2.938, 4.467, 19.503], [1.678, 9.544, 19.864], [8.001, 0.87, 19.336], [2.986, 4.317, 21.58], [0.579, 9.577, 23.585], [4.395, 9.576, 22.05], [9.383, 2.555, 19.836], [1.73, 0.826, 23.159], [0.578, 0.203, 13.488], [0.266, 7.83, 21.763], [2.014, 4.566, 16.327], [5.83, 9.58, 23.571], [8.27, 6.083, 23.511], [4.093, 0.82, 17.873], [8.24, 7.827, 21.556], [9.401, 6.067, 19.939], [6.62, 7.86, 17.919], [5.508, 0.83, 21.756], [5.56, 6.048, 18.052], [5.392, 2.533, 17.768], [1.332, 4.136, 18.364], [5.141, 9.493, 15.986], [2.63, 1.205, 14.872], [6.755, 0.482, 15.066], [6.588, 4.279, 17.753], [9.33, 2.009, 12.354], [5.639, 2.375, 10.413], [4.429, 7.563, 15.687], [1.702, 6.178, 19.689], [4.883, 4.625, 14.178], [3.228, 5.993, 15.7], [10.518, 2.523, 17.88], [1.355, 8.006, 17.933], [4.678, 7.364, 13.676], [5.892, 6.249, 16.013], [5.313, 2.471, 15.77], [8.552, 5.529, 15.599]]}, "run_times": ["melt and quench of 2 cells with the learned potential PET-MAD, 64 runs (161 atoms): 2,143 to 4,355 s each on 4 vCPUs (AMD EPYC, Intel Xeon).", "r²SCAN relaxation, 127 runs (161 atoms): 105 to 1,159 s each on 16 vCPUs (AMD EPYC, Intel Xeon).", "HSE06 single point, 4 runs (161 atoms): 403 to 1,160 s each on 16 vCPUs (AMD EPYC, Intel Xeon)."]}